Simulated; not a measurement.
{"formula": "BaSe2", "space_group": "C2/c", "property": "surface energy and band edges", "of": {"face": "(2 0 -1)", "termination": "Se, with Ba at 0.18 Å beneath it as cut"}, "method": {"name": "r²SCAN+rVV10 on a slab, with HSE06 for the band edges that are marked so", "program": "dft", "known_error": "In our tests on ten faces, ionisation energies were on average 0.4 eV off in HSE06 and 0.8 in r²SCAN, and up to 1.1 and 1.7 too low (MgO), and seven faces' affinities 0.3 and 0.4 eV off on average, and up to 0.9 and 1.2; the surface energy is untested."}, "notes": ["The band edges are the crystal's own, and leave out the face's states in the gap.", "The cut breaks 9.9 Ba–Se (3.26 to 3.33 Å) and 2.5 Se–Se (2.42 Å) bonds per nm², for the two new faces together.", "The slab is bare and stoichiometric. A learned potential (PET-OMat) chose its cut and starting positions, from which r²SCAN+rVV10 relaxed it, with its middle held. A reconstruction may have been missed."], "caution": "Some of these results are doubtful; see the notes after them.", "values": {"surface_energy_J_per_m2": 0.68, "ionisation_energy_eV": 4.16, "electron_affinity_eV": 3.13, "ionisation_energy_hse06_eV": 4.5, "electron_affinity_hse06_eV": 2.86, "gap_at_face_eV": 0.2, "filled_surface_states_above_valence_top_eV": 0.12, "empty_surface_states_below_conduction_bottom_eV": 0.7, "tensile_surface_stress_averaged_over_directions_N_per_m": -0.2, "outer_atoms_move_out_from_slab_middle_A": {"Se": -0.41}}, "structure": {"cell": {"a": 9.775, "b": 4.915, "c": 9.314, "beta": 117.87}, "sites": [["Ba", "4e", 0, 0.1279, 0.25], ["Se", "8f", 0.1567, 0.3711, 0.0271]], "relaxed_in": "r²SCAN+rVV10", "starting_structure": "a measured one from the Crystallography Open Database", "slab": {"atoms": 30, "thickness_A": 24.4, "surface_cell": {"a": 4.92, "b": 8.61, "gamma": 106.6}}}, "ground_state": {"method": "r²SCAN+rVV10", "program": "dft", "energy_above_hull_meV_per_atom": 11, "magnetic_order": "none"}, "notes_on_the_results": {"notes": ["The surface energy isn't converged with thickness: a thinner slab gives 0.6 J/m².", "The surface stress isn't converged with thickness: a thinner slab gives 0.2 N/m.", "The remaining notes are on the crystal's structure and ground state.", "At its size, the gap in r²SCAN+rVV10 is typically 20 to 40% too narrow, by our tests, and can be under half the real one."]}, "run_times": {"this_property": ["The learned potential PET-OMat, first guess at the structure, which DFT may not use (6 atoms): 8 s on 4 vCPUs (AMD EPYC).", "The learned potential PET-OMat, screening and relaxations of candidate slabs, 3 runs (at most 128 atoms): from 78 s (1 face) to 4.3 min (15 faces) on 16 vCPUs (AMD EPYC), summing to 7.0 min.", "r²SCAN+rVV10 relaxation in a fixed cell, 6 runs (cell with vacuum): from 21 s (18 atoms, 8 k-points, 5 steps) to 47 s (30 atoms, 15 k-points, 8 steps) on 16 vCPUs (AMD EPYC), summing to 2.9 min.", "r²SCAN+rVV10 single point, 7 runs (cell with vacuum): from 13 s (24 atoms, 6 k-points) to 33 s (30 atoms, 24 k-points) on 16 vCPUs (AMD EPYC), summing to 2.4 min.", "r²SCAN+rVV10 single point, 5 runs: from 11 s (6 atoms, 56 k-points) to 34 s (24 atoms, 6 k-points, cell with vacuum) on 4 vCPUs (AMD EPYC), summing to 1.8 min.", "r²SCAN+rVV10 single point with band energies, 3 runs (cell with vacuum): from 43 s (36 atoms, 15 k-points, bands at 18 k-points) to 65 s (30 atoms, 24 k-points, bands at 29 k-points) on 16 vCPUs (AMD EPYC), summing to 2.7 min.", "r²SCAN+rVV10 single point with band energies, 2 runs (6 atoms, bands at 1 k-point): 8 s (50 k-points) and 9 s (81 k-points) on 4 vCPUs (AMD EPYC).", "HSE06 single point with band energies (6 atoms, 81 k-points, bands at 7 k-points): 13 s on 16 vCPUs (AMD EPYC 9R45).", "HSE06 single point, 3 runs (cell with vacuum): from 62 s (18 atoms, 8 k-points) to 85 s (24 atoms, 6 k-points) on 16 vCPUs (AMD EPYC), summing to 3.5 min.", "Together these used 5.1 vCPU-hours.", "These runs were for 3 cuts of its faces together."]}}